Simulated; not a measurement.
{"formula": "Rb2LiCoH6", "space_group": "P-3m1", "property": "relaxed structure and formation energy", "method": {"name": "r²SCAN", "program": "dft", "known_error": "On compounds other than oxides and halides in our tests, it missed measured formation enthalpies by 0.06 eV per atom and volumes by 1.6% on average. Its competing phases and elements may have used any of our builds. Put on one zero, their energies agreed within 0.13 meV per atom in nine of ten, but about one magnetic run in fifty ended in another state."}, "notes": ["A learned potential took the relaxation's first steps, and DFT finished it. No distortion of lower symmetry was looked for, except any that an order of spins or orbitals brings, so the crystal may be unstable against one.", "The hull is built from a list of measured and predicted phases of these elements, in the same method. Most of those were relaxed by a learned potential and then loosely by DFT, which in a few left the potential's cell as it was.", "In our tests the cohesive energies of 22 transition metals missed by 0.4 eV per atom on average, and a compound carries its elements' errors in proportion.", "The formation energy leaves out zero-point energy, which matters with so much hydrogen.", "Our list of phases has no other structure of this formula, so none was compared.", "The gap in r²SCAN is typically 20 to 30% too narrow, by our tests."], "values": {"formation_energy_eV_per_atom": -0.369, "energy_above_hull_meV_per_atom": 0, "cohesive_energy_eV_per_atom": 2.55, "band_gap_eV": 2.7, "gap_is_direct": false, "least_direct_gap_eV": 2.74, "density_g_per_cm3": 2.9, "volume_Å3_per_atom": 13.89, "magnetic_order": "none", "dimensions_of_bonding": 3, "is_polar": false, "nearest_neighbours_Å": {"Co–H": 1.56, "Li–H": 1.94, "Rb–H": 2.93}, "neighbours": {"Rb": "12 H (3 at 2.93, 6 at 2.96 and 3 at 3.39 Å) [distorted RbH₁₂ anticuboctahedron]", "Li": "6 H at 1.94 Å", "Co": "6 H at 1.56 Å [CoH₆ octahedron]", "H": "1 Co at 1.56 Å, 1 Li at 1.94 Å and 4 Rb (1 at 2.93, 2 at 2.96 and 1 at 3.39 Å)"}, "shortest_distances_of_other_pairs_Å": {"Li–Co": 2.36, "Rb–Co": 3.56, "Rb–Li": 3.58}, "lowest_mixture_of_other_formulas": [{"formula": "Rb3CoH6", "space_group": "Fm-3m", "share_of_atoms": 0.667, "formation_energy_eV_per_atom": -0.272, "structure_is_from": "Alexandria"}, {"formula": "Li3CoH6", "space_group": "P-31c", "share_of_atoms": 0.333, "formation_energy_eV_per_atom": -0.389, "structure_is_from": "our own calculations"}], "energy_above_that_mixture_meV_per_atom": -58}, "structure": {"cell": {"a": 5.834, "c": 4.711}, "sites": [["Rb", "2d", "1/3", "2/3", 0.2555], ["Li", "1a", 0, 0, 0], ["Co", "1b", 0, 0, 0.5], ["H", "6i", 0.1261, 0.8739, 0.6907]], "relaxed_in": "r²SCAN", "before_relaxation": {"source": "a calculated one, made by putting other elements into a structure from the Materials Project or the Crystallography Open Database and relaxing it with the learned potential PET-OMat", "space_group": "P-3m1", "cell": {"a": 5.891, "c": 4.768}, "sites": [["Rb", "2d", "1/3", "2/3", 0.2699], ["Li", "1a", 0, 0, 0], ["Co", "1b", 0, 0, 0.5], ["H", "6i", 0.1255, 0.8745, 0.6903]]}}, "notes_on_the_results": {"notes": ["Through its 6 H, Li shares faces with 2 Co. Through its 6 H, Co shares faces with 2 Li. That count leaves out Rb.", "The formation energy is relative to bcc Rb, bcc Li, ferromagnetic fcc Co (lower in r²SCAN than its usual form) and H₂ molecules.", "The relaxed crystal is itself among the listed phases, one from Alexandria.", "No moments survive from a start with parallel spins.", "The band gap is indirect, from Γ to L. The least direct gap lies at L."]}, "run_times": {"relaxation_and_ground_state": ["r²SCAN single point, 2 runs (10 atoms): 10 s (80 k-points, spin-polarised) and 12 s (384 k-points) on 4 vCPUs (Intel Xeon).", "r²SCAN relaxation (10 atoms, 80 k-points, 6 steps): 10 s on 4 vCPUs (Intel Xeon).", "r²SCAN single point with band energies, 3 runs (10 atoms, 80 k-points): from 6 s (bands at 22 k-points) to 8 s (bands at 23 k-points) on 4 vCPUs (Intel Xeon), summing to 22 s.", "Together these used 3.6 vCPU-minutes."]}}